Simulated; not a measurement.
{"formula": "BeTe", "space_group": "P6_3mc", "property": "point defect", "of": {"defect": "Mg on Be's site"}, "method": {"name": "HSE06 supercell at one k-point, with the atoms held where r²SCAN left them after a search in PBEsol, and corrected for its size", "program": "VASP 6.6.1, with our DFT code for the band gap and the permittivities, and pydefect 0.10.1 for the correction"}, "notes": ["Charges from +2 to −2 were calculated, in a supercell of 48 atoms whose images lie 10.3 Å apart. There, at one mean-value k-point, away from Γ, VASP relaxed 17 defect structures with PBEsol, and then, with r²SCAN, the best at each charge that the defect held. A relaxation stops, often at its first step in the second functional, once it is predicted to gain under 4 meV more in the first or 8 meV in the second, and that gain is counted. One that runs out of steps may have up to 50 meV left. The size correction (after Kumagai and Oba) uses a static permittivity of 7.9 to 8.3 by axis.", "An electron that might trap itself beside it wasn't sought. This Mg has its usual valence at a charge of 0, so at −2 the last electrons may be trapped on the host's atoms beside it. Only the nearest neighbours are listed, so longer bonds may be left out.", "The remaining notes are on the crystal's structure and ground state.", "The gap in r²SCAN is typically 20 to 30% too narrow, by our tests.", "With spin–orbit coupling a gap in r²SCAN is usually too narrow, so it needn't be nearer the real one than the gap without."], "caution": "Some of these results are doubtful; see the notes after them.", "structure": {"cell": {"a": 3.987, "c": 6.582}, "sites": [["Be", "2b", "1/3", "2/3", 0], ["Te", "2b", "1/3", "2/3", 0.3736]], "relaxed_in": "r²SCAN", "starting_structure": "a calculated one from the Materials Project"}, "values": {"host_band_gap_eV": 2.92, "stable_charges": [0, -2], "transition_levels": [{"charges": "0/-2", "above_valence_band_eV": 2.78, "below_conduction_band_eV": 0.13}]}, "ground_state": {"method": "r²SCAN", "program": "our DFT code", "energy_above_hull_meV_per_atom": 6, "magnetic_order": "none"}, "notes_on_the_results": {"notes": ["VASP then ran HSE06 on three of the defect's structures and on the perfect cell, with the atoms held. Those are the states that were stable in r²SCAN or might become so, and the hybrid hasn't tested any other charge. The valence-band top is the perfect cell's highest level, moved by r²SCAN's step from its k-point to the true top, and the gap of 2.9 eV is HSE06's by our DFT code. These values leave out spin–orbit coupling, which narrows the ground state's gap by 0.29 eV.", "As the Fermi level rises through the gap, the defect's charge goes from 0 to −2. (0/−2) lies 2.78 eV above the valence-band top and 0.13 eV below the conduction-band bottom. It takes more than one electron at once (negative U), and there the charge −1 lies 0.73 eV higher. No positive state was found to be stable in the gap.", "Counting from the valence-band top, the study from r²SCAN's energies, in the same gap, has (0/−2) at 2.79 eV.", "At a charge of 0, it has 4 Te at 2.68 Å, where Be had 4 Te at 2.45 Å. At a charge of −2, it has 2 Be at 2.62 to 2.65 Å and 4 Te at 2.68 to 2.84 Å, where Be had 4 Te at 2.45 Å, and lies 0.4 Å off the site, and 2 Be atoms have moved 1.2 Å towards the defect's site.", "That near the conduction-band bottom, and at so high a charge, (0/−2) may not lie in the gap at all, given the error of the correction for the cell's size.", "HSE06 often makes so wide a gap too narrow, by a few tenths of an eV or, in the widest, by over 2 eV, so levels may lie further from one edge or both than is given, and one just inside the true gap may be missed.", "The remaining notes are on the crystal's structure and ground state.", "The crystal lies 6 meV per atom above another structure of this formula, one from the Materials Project in space group F-43m."], "on_the_method": {"known_error": "This sort of defect wasn't checked systematically, but donors' levels deeper than 0.1 eV were 0.3 eV from measured ones on average, and anion vacancies' 0.5 eV."}}, "run_times": {"this_property": ["Our DFT code, r²SCAN single point (4 atoms, 144 k-points): 3 s on 4 vCPUs (AMD EPYC).", "Our DFT code, HSE06 single point (4 atoms, 144 k-points): 9 s on 16 vCPUs (AMD EPYC).", "Our DFT code, r²SCAN single point with band energies (4 atoms, 320 k-points, bands at 4 k-points): 8 s on 4 vCPUs (AMD EPYC).", "Our DFT code, r²SCAN DFPT Γ-point phonons, permittivity and Born charges with their ground state (4 atoms, 144 k-points, 600-point k-mesh for the density and further k-points of its own for the field's response): 31 s on 4 vCPUs (AMD EPYC).", "pydefect, finite-size charge corrections, 17 runs: 2 to 3 s each on 4 vCPUs (AMD EPYC), summing to 40 s.", "Its runs, timed or not, include those on the perfect crystal, and the semilocal search for the defect's structures."]}}